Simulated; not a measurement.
{"formula": "Ba3ZnPtO6", "space_group": "R-3c", "property": "doping limits", "method": {"name": "r²SCAN supercells of the charged native defects, at one k-point, corrected for their size, and set against HSE06's band edges", "program": "VASP 6.6.1, with our DFT code for the band edges and the permittivity, and pydefect 0.10.1 for the correction", "known_error": "Where two crystals' limits differed by 0.75 eV or more, the one with the lower value had reached the higher measured carrier density in 26 of 26 p-type pairs, mostly against three oxides, and 36 of 47 n-type ones, and in wide gaps the limits can be too hopeful by 0.7 eV or more."}, "notes": ["The limits are from vacancies of Ba, Zn, Pt and O; interstitial Ba, Zn, Pt and O; the antisites O on Ba, O on Zn, O on Pt, Ba on O, Zn on O, Pt on O, Pt on Ba, Pt on Zn, Ba on Pt and Zn on Pt. Net charges are in brackets, with any spin. With its electrons paired, each is taken at its usual charges, or, if it has none, at growing charges of both signs, up to one that is too great for it, and beyond 4 only as far as its ions' full charges lead. Unpaired electrons are tried where one of those states has a level for them. A listed state needn't be the defect's stable one anywhere in the gap, and at a high charge may include carriers that the host traps beside it. The supercell has 66 atoms, and its images lie 10.1 Å apart. There, at one mean-value k-point, away from Γ, VASP relaxed 86 defect structures with PBEsol, and then, with r²SCAN, each defect's best at each charge that it held. A relaxation stops, often at its first step in the second functional, once it is predicted to gain under 4 meV more in the first or 8 meV in the second, and that gain is counted. One that runs out of steps may have up to 50 meV left. The size correction (after Kumagai and Oba) uses a static permittivity of 15.1 to 15.2 by axis.", "A limit is the Fermi level at which the first of these native defects costs nothing, and says nothing of whether a dopant dissolves or is shallow.", "The remaining notes are on the crystal's structure and ground state.", "In our tests on compounds of Rh, Ir, Pd, Pt or Au with oxygen or a halogen, the gap in r²SCAN was typically 30 to 50% narrower than HSE06's, which may itself be too wide.", "With spin–orbit coupling a gap in r²SCAN is usually too narrow, so it needn't be nearer the real one than the gap without."], "caution": "Some of these results are doubtful; see the notes after them.", "structure": {"cell": {"a": 10.118, "c": 11.49}, "sites": [["Ba", "18e", 0.3621, 0, 0.25], ["Zn", "6a", 0, 0, 0.25], ["Pt", "6b", 0, 0, 0], ["O", "36f", 0.0161, 0.1619, 0.3856]], "relaxed_in": "r²SCAN", "starting_structure": "a guess, made by putting other elements into another crystal's structure, and relaxing or resizing it with learned potentials"}, "values": {"host_band_gap_eV": 4.31, "p_type_limit_above_valence_band_eV": 0.07, "n_type_limit_below_conduction_band_eV": 1.8, "growth_for_these_limits": "the best for each doping", "are_only_lower_bounds": true}, "ground_state": {"method": "r²SCAN", "program": "our DFT code", "energy_above_hull_meV_per_atom": 0, "magnetic_order": "none"}, "notes_on_the_results": {"notes": ["Aligned by the mean electrostatic potential, HSE06's valence-band top lies 0.87 eV below r²SCAN's, and its conduction-band bottom 0.49 eV above r²SCAN's, whose gap is 2.94 eV with the supercell's settings. These values leave out spin–orbit coupling, which narrows the ground state's gap by 0.10 eV. In compounds of Pt, HSE06's gap may err either way, and the limits with it, which we haven't checked. The chemical potentials are bounded by the crystal's competing phases, calculated in our DFT code with r²SCAN at 0 K, and by O₂ at 1000 K and 1 bar, with free energies from CODATA and the NIST-JANAF tables. Any lower form of its own formula is ignored.", "p-type limit: 0.07 eV, counted from the valence-band top into the gap. With the Fermi level there, Pt on Zn (2+) costs nothing. By HSE06's edges that is too near the edge to tell whether p-type doping is hindered. This is in the growth that favours p-type doping most, with chemical potentials, counted from the elements at 0 K, of −4.59 eV for Ba, −2.26 eV for Zn, −1.28 eV for Pt and −1.10 eV for O, in equilibrium with O₂ gas at 1000 K and 1 bar, solid BaZnO₂ from the Materials Project and solid Ba₂ZnO₃ from the Materials Project.", "In that growth, with the Fermi level at the valence-band top, the formation energies, in the order in which the donors would pin it, are −0.14 eV for Pt on Zn (2+), 0.27 eV for the O vacancy (2+), 0.33 eV for Pt on Zn (+, spin 1/2), 1.06 eV for interstitial Zn (2+), 0.80 eV for the O vacancy (+, spin 1/2), 4.38 eV for Ba on O (4+), 2.72 eV for Pt on Ba (2+), 2.80 eV for interstitial Pt (2+), 4.37 eV for Ba on O (3+, spin 1/2), 3.38 eV for Zn on O (2+), 3.79 eV for interstitial Ba (2+), 5.30 eV for Ba on O (2+), 3.28 eV for interstitial Pt (+, spin 1/2), 3.29 eV for Pt on Ba (+, spin 1/2), 3.67 eV for interstitial Zn (+, spin 1/2), 4.68 eV for Pt on O (+, spin 1/2), 5.32 eV for Zn on O (+, spin 1/2) and 6.27 eV for interstitial Ba (+, spin 1/2). Pt on Zn (2+) has 6 O at 2.11 Å, where Zn had 6 O at 2.21 Å.", "n-type limit: 1.80 eV, counted from the conduction-band bottom into the gap. With the Fermi level there, the Zn vacancy (2−) and Zn on Pt (2−) cost nothing. This is in the growth that favours n-type doping most, with chemical potentials, counted from the elements at 0 K, of −3.86 eV for Ba, −1.71 eV for Zn, 0.00 eV for Pt and −1.77 eV for O, in equilibrium with elemental Pt and solid Ba₂ZnO₃ from the Materials Project.", "In that growth, with the Fermi level at the conduction-band bottom, the formation energies, in the order in which the acceptors would pin it, are −3.61 eV for the Zn vacancy (2−), −3.61 eV for Zn on Pt (2−), −6.88 eV for the Pt vacancy (4−), −3.36 eV for the Ba vacancy (2−), −4.66 eV for O on Pt (4−), −4.52 eV for O on Ba (4−), −2.10 eV for interstitial O (2−), −2.70 eV for O on Ba (3−, spin 1/2), −0.73 eV for the Zn vacancy (−, spin 1/2), −1.04 eV for O on Zn (2−), −0.84 eV for O on Ba (2−), −0.76 eV for Pt on O (4−), −0.06 eV for Pt on O (3−, spin 1/2), 0.28 eV for Ba on Pt (2−), 0.23 eV for interstitial O (−, spin 1/2), 2.01 eV for Zn on O (4−), 2.60 eV for Zn on O (3−, spin 1/2), 1.85 eV for Pt on O (2−), 1.57 eV for O on Zn (−, spin 1/2), 4.70 eV for Zn on O (2−), 2.62 eV for Pt on O (−, spin 1/2) and 5.30 eV for Zn on O (−, spin 1/2). For Ba on O (2−) and Ba on O (4−) there is only a rough estimate from PBEsol, by which each would pin the Fermi level later. Around the Zn vacancy (2−), its 6 nearest O (at first 2.21 Å away) move about 0.25 Å outwards.", "Interstitial Pt (4+), interstitial Pt (3+), O on Ba (2+), O on Ba (+), O on Zn (2+), O on Zn (+), O on Pt (2+), O on Pt (+), Zn on O (4+), Zn on O (3+), Pt on O (2+), Pt on Ba (3+), O on Pt (2−) and O on Pt (3−) are left out, since each doesn't hold that charge here, and takes electrons from the valence band or from distant atoms. O on Zn (4−) and O on Pt (6−) are left out, since each gave no energy, so a limit may in truth lie deeper in the gap. Whether a defect holds a charge was tested only in PBEsol or r²SCAN, so a state that is left out might be held with the Fermi level between r²SCAN's band edge and HSE06's. The p-type limit lies beyond r²SCAN's own band edge, so such a state could pin the Fermi level sooner. One of the runs for O on Pt (4−) gave no usable energy, so a cheaper form may have been missed.", "A self-trapped hole in the perfect crystal, which isn't counted here, costs nothing with the Fermi level 0.35 eV above the valence-band top, so by this method it pins the Fermi level there first."]}, "run_times": {"this_property": ["Our DFT code, r²SCAN single point (22 atoms, 32 k-points): 15 s on 4 vCPUs (Intel Xeon).", "Our DFT code, HSE06 single point with band energies (22 atoms, 3×3×3 k-mesh, bands at 1 k-point): 57 s on 16 vCPUs (Intel Xeon).", "Our DFT code, r²SCAN single point with band energies (22 atoms, 54 k-points, bands at 4 k-points): 23 s on 4 vCPUs (Intel Xeon).", "Our DFT code, r²SCAN DFPT Γ-point phonons, permittivity and Born charges with their ground state (22 atoms, 32 k-points, further k-points of its own for the field's response): 36 s on 16 vCPUs (AMD EPYC).", "pydefect, finite-size charge corrections, 122 runs: 1 to 4 s each on 4 vCPUs, summing to 5.4 min.", "Its runs, timed or not, include those on the perfect crystal, and any on an element, but not those behind its hull of competing phases."]}}